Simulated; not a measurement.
{"formula": "Mg2InNbO6", "space_group": "R3", "property": "large polarons", "method": {"name": "r²SCAN, by Fröhlich's model and Feynman's solution of it, from the band masses, the Born charges and the vibrations at Γ", "program": "dft", "known_error": "In our tests on six simple semiconductors and halides, the electrons' coupling lay within 20% of the value that follows from measurements in five (listed by Devreese, arXiv:cond-mat/0004497) and was half of it in CuCl (whose measured phonon we took from memory), and holes, edges of d or f bands and compounds of Pb, Bi or Po weren't tested."}, "notes": ["Spin–orbit coupling is left out. Where an edge is made of the levels of In, other than s levels, it can change that carrier's mass severalfold, and the other values change with the mass.", "Masses are in electron masses, at the polar phonons' energy from each band edge, and α is the Fröhlich coupling. The model leaves out short-range forces, which can trap a carrier whatever its α.", "Here k is in the reciprocal vectors of the cell that is given.", "The remaining notes are on the crystal's structure and ground state.", "In a wide-gap oxide of Ti, V, Nb, Ta, Mo or W, the gap in r²SCAN is typically 0 to 15% below the measured edge of absorption, by our tests."], "structure": {"cell": {"a": 5.243, "c": 14.12}, "sites": [["Mg", "3a", 0, 0, 0], ["Mg", "3a", 0, 0, 0.4976], ["In", "3a", 0, 0, 0.7128], ["Nb", "3a", 0, 0, 0.207], ["O", "9b", 0.01, 0.7148, 0.1064], ["O", "9b", 0.0275, 0.3426, 0.2678]], "relaxed_in": "r²SCAN", "starting_structure": "a calculated one from the Alexandria database"}, "values": {"electron_frohlich_coupling": 2.85, "electron_polaron_binding_meV": 233, "electron_polaron_mass_m_e": 2.9, "hole_frohlich_coupling": 3.76, "hole_polaron_binding_meV": 312, "hole_polaron_mass_m_e": 6.3, "mean_longitudinal_polar_phonon_meV": 79}, "ground_state": {"method": "r²SCAN", "program": "dft", "energy_above_hull_meV_per_atom": 26, "magnetic_order": "none"}, "notes_on_the_results": {"notes": ["ε∞ is 4.18 and ε₀ is 16.7, and 1/ε∞ − 1/ε₀, as a mean over directions, is 0.179. The longitudinal polar modes that screen most lie between 46 and 95 meV.", "Electrons, at the zone-boundary point k = (0, 0.5, 1): the conductivity mass is 1.5, and α uses ⟨√m⟩² = 1.4. Summed over the polar modes, α is 2.85, and with a mean phonon of 79 meV the length √(ħ/2mω) is 5.8 Å. That is only a few atomic spacings, so the model's values are rough, and the carrier may well trap itself and hop. The polaron is bound by 233 meV, and its mass is 2.9.", "Holes, at a point near k = (0, 0, 0.71): the conductivity mass is 2.6, and α uses ⟨√m⟩² = 2.5. Summed over the polar modes, α is 3.76, and with a mean phonon of 79 meV the length √(ħ/2mω) is 4.4 Å. The polaron is bound by 312 meV, and its mass is 6.3. So heavy a carrier, with so short a length, may really be a small polaron, which this model doesn't describe. Another valley at a point near k = (0.02, 0.49, 1), 0.10 eV further from the gap, is left out.", "Each band within 0.12 eV of an edge is calculated out to 0.4 Å⁻¹ from it, and interpolated smoothly between the calculated directions. The conductivity mass is from the carriers' mean squared speed in those bands, by Boltzmann's weights. Their kT is set to two fifths of the phonons' energy, so that a parabolic band's current would be carried at that energy.", "For the coupling and the range of masses, a band is taken as a parabola in each direction, which understates α and the polaron's mass where it flattens further out. Where it doesn't reach the phonons' energy, the parabola is fitted where it comes nearest to that, and is rough. In the coupling, a split-off band counts by its Boltzmann factor at 300 K, or is left out if it's over 0.04 eV away and flat in some direction. A polaron's mass is the conductivity mass times the factor that Feynman's whole solution gives for the ellipsoid that best fits its band."]}, "run_times": {"this_property": ["r²SCAN DFPT Γ-point phonons, permittivity and Born charges with their ground state (10 atoms, 98 k-points, further k-points of its own for the field's response): 18 s on 16 vCPUs (AMD EPYC).", "r²SCAN single point with band energies, 6 runs (10 atoms, 98 k-points): from 7 s (bands at 1 k-point) to 31 s (bands at 189 k-points) on 4 vCPUs (AMD EPYC), summing to 91 s.", "Together these used 11 vCPU-minutes."]}}